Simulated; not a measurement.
{"formula": "MgHf5Pd6", "space_group": "Immm", "property": "Bader charges", "method": {"name": "r²SCAN, with Bader's analysis of the density", "program": "our DFT code", "known_error": "In our tests on over 100 crystals, our DFT code's and VASP's mean charges of an element differed by 0.01 e in the median, and by about 0.3 e at most, in perchlorates, where our DFT code's match a calculation with all the electrons."}, "notes": ["Sites are numbered by element in the order of the structure's list, and are given only where an element's atoms differ by 0.05 e or more.", "A Bader charge is not an oxidation state: in a salt it's usually smaller, and in an alloy it also counts how the atoms share the space.", "Our own script averages the atoms' charges, and gives any maximum of the density on a bond between two like atoms of a non-metal or metalloid to those atoms.", "Electrons between the atoms, as in an electride, count as an atom's unless the density has a maximum there.", "The values leave out spin–orbit coupling."], "values": {"mean_charges_e": {"Mg": 1.55, "Hf": 1.66, "Pd": -1.64}, "charges_of_unlike_sites_e": {"Hf1": 1.64, "Hf2": 1.7, "Hf3": 1.63, "Pd1": -1.78, "Pd2": -1.57}, "mean_basin_volumes_Å3": {"Mg": 6.3, "Hf": 14.1, "Pd": 23.4}}, "structure": {"cell": {"a": 4.646, "b": 6.626, "c": 14.093}, "sites": [["Mg", "2a", 0, 0, 0], ["Hf", "2d", 0.5, 0, 0.5], ["Hf", "4i", 0, 0, 0.3331], ["Hf", "4j", 0.5, 0, 0.1579], ["Pd", "4h", 0, 0.2308, 0.5], ["Pd", "8l", 0, 0.263, 0.1794]], "relaxed_in": "r²SCAN", "starting_structure": "a calculated one from the Alexandria database"}, "ground_state": {"method": "r²SCAN", "program": "our DFT code", "energy_above_hull_meV_per_atom": 59, "magnetic_order": "none"}, "run_times": {"this_property": ["Our DFT code, r²SCAN single point with Bader charges (12 atoms, 432 k-points): 23 s on 16 vCPUs (Intel Xeon)."]}}